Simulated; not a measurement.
{"step": "Hf(NH3)F3* → Hf(NH2)(HF)F2*", "face": "HfN(100)", "about": "Part of a network of reactions for the thermal atomic layer deposition of HfN on itself. The slab was cut from the crystal at rev-vdW-DF2's lattice (a = 4.529 Å), and is 6.9 Å thick, with its lowest 50% of atoms held and Hf and N outermost. In rev-vdW-DF2 it had the lowest surface energy of 6 endings with the film's own formula, of 6 low-index faces that aren't polar, each in its smallest cell. In rev-vdW-DF2's tests of this slab with Cl, CO and an adatom, a finer k-mesh than the energies' moved an energy of adsorption by up to 0.02 eV (1.1%), a wider cell (where the site was the same) by 0.01 eV (0.6%), and more held layers by 0.07 eV (3.0%), where the percentages are of those energies' mean size. Its low work function can bring the program's warning of density in the vacuum, but 7.5 Å more vacuum moved the energies of NH₃, NH₂ and Br by at most 0.001 eV (0.1% of their binding). Vibrations are taken on a rigid slab, so by the reduced mass the stretch of a bond to one of its N, other than H's, can be a quarter or more too low.", "method": "Plane-wave PAW DFT in our DFT code. rev-vdW-DF2 made the structures and vibrations, from starts that learned potentials proposed, and r²SCAN+rVV10, optB88-vdW and RPBE are single points on those structures. optB88-vdW is close kin to rev-vdW-DF2, so their agreement shows little, and RPBE has no dispersion, so it binds large fragments too weakly. A star marks what is adsorbed. Each fragment is alone in its cell on a clean face, where a film that grows is crowded and rough. Energies are electronic, with no zero-point energy unless they say so. The slab is Hf40N40, with its lowest 40 atoms held, in a cell of 1.03 nm² by 25 Å, with a dipole correction. Its k-mesh is 2×2 shifted for structures and 3×3 for energies, which are extrapolated from a Gaussian smearing of 0.2 eV. Each energy had a search for lower electronic states. rev-vdW-DF2's also tested for a magnet, and the other methods have spin only where it found one. Wavenumbers are with the slab held still, so by the reduced mass the stretch of a bond to one of its atoms is too low, by up to about half where that atom is much the lighter. Reactants and products are each at their lowest found, and apart, from runs that aren't among those timed here. Atoms count as bonded within 1.22 times the sum of their covalent radii plus 0.1 Å, and hollows of different stacking aren't told apart.", "search": "The learned potential PET-MAD began 36 scans and 80 guesses with the bonds half made, and refined the lowest, which it also tried at 24 other places. Another learned potential climbed from 32 copies of the lowest tops. DFT tried 2 of the lowest paths, and a lower one may exist. Moves between sites and conformers are taken to be faster than the step. One calculator jumped between all these structures, which is the likely cause of any warning on its trajectory's energy.", "known_errors": ["Against 15 barriers of small molecules on Ru, Rh, Ir and NiAl, derived from measurements (three are those of functionals that match molecular beams, one of them RPBE), the mean absolute error was 0.41 eV (46% of the mean size) in rev-vdW-DF2, 0.50 (55%) in r²SCAN+rVV10, 0.35 (39%) in optB88-vdW and 0.16 (18%) in RPBE. On average rev-vdW-DF2 put the 7 from the gas 0.56 eV (77%) too low, the 5 splittings on the surface 0.29 eV (31%) too low and the 3 recombinations 0.28 eV (22%) too high. In rev-vdW-DF2, 29 differences between them of over 0.2 eV (0.87 on average) were 58% off, and 86% had the right sign. So rev-vdW-DF2 missed our pass mark (0.2 eV and 25%, with differences under 50% off and 85% right in sign). RPBE met it. Trends between faces are barely tested. No measured case had a halogen, a precursor or a large ligand, or was on Mo or a silicide.", "In all 26 whole reactions that were checked against tabulated enthalpies (of metal halides, carbonyls and RuO₄), all four methods put the way from the gaseous precursor to the film too far uphill, by a mean 1.6 to 1.9 eV a molecule (47% to 57% of the mean size). Their spread doesn't show this error, and how it's shared among the steps is unknown.", "A random 162 steps were searched again on PET-MAD alone, about three times as hard and from another seed. In rev-vdW-DF2 its top was over 0.1 eV lower (about 14% of a typical barrier) in 24, and that much higher in 11. Only 10 of the lower ones were converged saddles that lead to the products, and those were at most 0.5 eV lower.", "As a test of the program alone, VASP made r²SCAN+rVV10 single points on the same structures for 1099 steps of smaller fragments without spin. Its barriers differed from our DFT code's by a mean 0.004 eV (0.6% of their mean size), and by at most 0.03."], "outcome": "The top is a saddle that was converged on DFT's forces, with a negative curvature along its mode. DFT relaxations from its two sides gave the structures before and after it. Those could stop at 0.05 eV/Å, so either may be a shelf and no true minimum.", "top_above_the_reactants_eV": {"rev-vdW-DF2": 1.71, "r²SCAN+rVV10": 1.74, "optB88-vdW": 1.73, "RPBE": 1.74, "range": "0.03 eV, 2% of their mean size (0.03 eV without RPBE)"}, "reaction_energy_eV": {"rev-vdW-DF2": 1.55, "r²SCAN+rVV10": 1.57, "optB88-vdW": 1.58, "RPBE": 1.62, "range": "0.07 eV, 4% of their mean size (0.03 eV without RPBE)", "signs": "agree"}, "rates": {"about": "By transition-state theory, at kT/h over the highest in free energy of the top and the two sides, with no tunnelling, diffusion or count of equivalent paths. Where two fragments meet, a constant is per site, and is to be multiplied by both coverages. The adsorbate's atoms vibrate harmonically on a rigid slab, with imaginary modes and those under 50 cm⁻¹ raised to that, which understates the entropy of what is loosely bound.", "°C": [200, 300, 400], "forward": {"rev-vdW-DF2_zero_point_change_to_the_top_eV": -0.07, "rev-vdW-DF2_prefactor_over_the_top_at_300_°C_per_s": "8.1e+12", "log10_rate_constant_per_s": {"rev-vdW-DF2": [-4.6, -1.5, 0.7], "r²SCAN+rVV10": [-4.9, -1.8, 0.5], "optB88-vdW": [-4.8, -1.7, 0.5], "RPBE": [-4.9, -1.7, 0.5], "range": [0.3, 0.3, 0.2], "range_without_RPBE": [0.3, 0.3, 0.2]}}, "backward": {"rev-vdW-DF2_zero_point_change_to_the_top_eV": -0.04, "rev-vdW-DF2_prefactor_over_the_top_at_300_°C_per_s": "1.2e+13", "log10_rate_constant_per_s": {"rev-vdW-DF2": [11.7, 12.0, 12.2], "r²SCAN+rVV10": [11.6, 11.9, 12.1], "optB88-vdW": [11.8, 12.1, 12.3], "RPBE": [12.2, 12.4, 12.5], "range": [0.6, 0.5, 0.4], "range_without_RPBE": [0.2, 0.2, 0.2]}}}, "in_rev-vdW-DF2": {"apart": {"Hf(NH3)F3*": "Hf to 4 Hf and 1 N; F to 1 Hf (×3)", "Hf(NH2)(HF)F2*": "Hf to 4 Hf and 1 N; F to 1 Hf (×2); N to 1 Hf"}, "along_the_path": {"before": {"eV_against_the_top_on_the_structures_mesh": -1.25, "parting_N5–H8_Å": 1.03, "forming_F3–H8_Å": 2.32, "bonded": "Hf to 4 Hf and 1 N; F to 1 Hf (×2); N to 1 Hf"}, "top": {"eV_against_the_top_on_the_structures_mesh": 0.0, "parting_N5–H8_Å": 3.02, "forming_F3–H8_Å": 0.95, "bonded": "Hf to 4 Hf and 1 N; F to 1 Hf (×2); N to 1 Hf"}, "after": {"eV_against_the_top_on_the_structures_mesh": -0.16, "parting_N5–H8_Å": 3.16, "forming_F3–H8_Å": 0.99, "bonded": "Hf to 4 Hf and 1 N; F to 1 Hf (×2); N to 1 Hf"}}, "at_the_top": {"bonds_to_the_slab_Å": {"Hf1–N(s)": [2.07], "Hf1–Hf(s)": [3.03, 3.13, 3.18, 3.27], "F2–Hf(s)": [2.17], "F4–Hf(s)": [2.24], "N5–Hf(s)": [2.34]}, "own_bonds_Å": {"Hf1–F2": 2.19, "Hf1–F3": 2.42, "Hf1–F4": 2.07, "Hf1–N5": 2.18, "N5–H6": 1.03, "N5–H7": 1.03, "F3–H8": 0.95}, "bader_charge_e": -0.54, "bader_charges_e": {"Hf1": 1.77, "F2": -0.79, "F3": -0.74, "F4": -0.79, "N5": -1.34, "H6": 0.34, "H7": 0.33, "H8": 0.69}, "work_function_eV": {"clean": 2.87, "with_it": 2.64}, "d_band_centre_of_the_bonded_atoms_when_clean_eV": 1.44, "largest_move_of_a_slab_atom_Å": 0.16, "wavenumbers_cm-1": "155i 47 70 85 97 126 141 152 155 201 264 277 315 336 423 448 464 491 629 658 1459 3309 3400 3581", "structure_Å": "Hf1 0.00 0.00 2.08; F2 -1.08 -1.90 2.11; F3 -0.02 -0.31 4.48; F4 1.78 -1.06 2.17; N5 -2.01 0.82 2.31; H6 -2.08 1.76 2.70; H7 -2.78 0.26 2.69; H8 -0.89 -0.57 4.74; Hf(s) 0.92 1.99 -0.01; Hf(s) 1.98 -1.14 -0.06; Hf(s) -2.19 0.95 -0.02; Hf(s) -1.17 -2.20 -0.04; N(s) -0.12 -0.14 0.02"}}, "run_times": ["a search for a fragment's poses with the learned potential PET-MAD (88 atoms): 712 s on 16 vCPUs (AMD EPYC).", "a search for a step's saddles with the learned potential PET-MAD (88 atoms): 3,313 s on 16 vCPUs (Intel Xeon).", "rev-vdW-DF2 search for a saddle and its ends in our DFT code, with the learned potential PET-MAD choosing the steps, 2 runs (88 atoms): 451 to 3,651 s each on 16 vCPUs (AMD EPYC, Intel Xeon).", "rev-vdW-DF2 relaxation of a slab in our DFT code (80 atoms): 41 s on 16 vCPUs (AMD EPYC).", "rev-vdW-DF2 single point on a slab in our DFT code, with a search for lower electronic states, 3 runs (80 to 88 atoms): 50 to 641 s each on 16 vCPUs (AMD EPYC, Intel Xeon).", "r²SCAN+rVV10 single point on a slab in our DFT code, with a search for lower electronic states, 2 runs (80 to 88 atoms): 185 to 507 s each on 16 vCPUs (AMD EPYC, Intel Xeon).", "optB88-vdW single point on a slab in our DFT code, with a search for lower electronic states, 2 runs (80 to 88 atoms): 68 to 112 s each on 16 vCPUs (AMD EPYC).", "RPBE single point on a slab in our DFT code, with a search for lower electronic states, 2 runs (80 to 88 atoms): 60 to 83 s each on 16 vCPUs (AMD EPYC).", "searches for saddles and their ends with a learned potential, and not DFT (88 atoms): 32 s on one shared H100.", "rev-vdW-DF2 force constants of an adsorbate by finite differences in our DFT code, 2 runs (88 atoms): 547 to 899 s each on 16 vCPUs (AMD EPYC, Intel Xeon)."]}